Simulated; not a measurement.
{"formula": "ZnGa2O4", "space_group": "Fd-3m", "property": "point defect", "of": {"defect": "O vacancy"}, "method": {"name": "r²SCAN supercell at one k-point, searched from several starting structures in PBEsol, corrected for its size, and set against HSE06's band edges", "program": "VASP 6.6.1, with our DFT code for the band edges and the permittivity, and pydefect 0.10.1 for the correction", "known_error": "Seven anion vacancies' levels were 0.6 eV from measured ones on average; formation energies were 0.5 eV off for Schottky and Frenkel pairs, nearly all in halides, and a like calculation of neutral oxygen vacancies was 0.8 eV off."}, "notes": ["Charges from +2 to 0 were calculated, in a supercell of 84 atoms whose images lie 10.2 Å apart. There, at one mean-value k-point, away from Γ, VASP relaxed seven defect structures with PBEsol, and then, with r²SCAN, the best at each charge that the defect held. A relaxation stops, often at its first step in the second functional, once it is predicted to gain under 4 meV more in the first or 8 meV in the second, and that gain is counted. One that runs out of steps may have up to 50 meV left. The size correction (after Kumagai and Oba) uses a static permittivity of 10.5.", "The remaining notes are on the crystal's structure and ground state.", "The gap in r²SCAN is typically 20 to 30% too narrow, by our tests."], "caution": "Some of these results are doubtful; see the notes after them.", "values": {"host_band_gap_eV": 4.4, "stable_charges": [2, 0], "further_charges_may_be_stable": true, "transition_levels": [{"charges": "+2/0", "above_valence_band_eV": 3.02, "below_conduction_band_eV": 1.38}], "formation_energy_with_fermi_level_at_valence_band_top_eV": {"+2": -4.18, "+1": -1.15, "0": 1.85}, "formation_energy_with_fermi_level_in_mid_gap_eV": 0.22, "growth_for_these_energies": {"favours_the_defect": "most", "chemical_potentials_from_elements_at_0_K_eV": {"O": -3.5}, "in_equilibrium_with": ["elemental Zn", "solid GaO from our own calculations"]}, "opposite_growth": {"chemical_potentials_from_elements_at_0_K_eV": {"O": -1.1}, "in_equilibrium_with": ["O₂ gas at 1000 K and 1 bar"], "adds_to_formation_energy_eV": 2.4}, "capture_of_a_carrier": {"charge_before": 0, "captures": "hole", "zero_phonon_line_eV": 3.01, "relaxation_energy_eV": 1.16, "mean_phonon_energy_meV": 43, "huang_rhys_factor": 27.1, "classical_barrier_to_nonradiative_capture_eV": 0.73, "emission_peak_if_radiative_eV": 1.84, "emission_width_at_300_K_eV": 0.64}}, "structure": {"origin_choice": 2, "cell": {"a": 8.328}, "sites": [["Zn", "8a", 0.125, 0.125, 0.125], ["Ga", "16d", 0.5, 0.5, 0.5], ["O", "32e", 0.2616, 0.2616, 0.2616]], "relaxed_in": "r²SCAN", "starting_structure": "a calculated one from the Materials Project"}, "ground_state": {"method": "r²SCAN", "program": "our DFT code", "energy_above_hull_meV_per_atom": 0, "magnetic_order": "none"}, "notes_on_the_results": {"notes": ["Aligned by the mean electrostatic potential, HSE06's valence-band top lies 0.85 eV below r²SCAN's, and its conduction-band bottom 0.32 eV above r²SCAN's, whose gap is 3.23 eV with the supercell's settings. Unless it is said below, a deep level stays put while those edges move, so its depth changes by that edge's shift.", "The level (+2/0) takes more than one electron at once, but there the charge +1 lies 0.01 eV higher, so near that a negative U isn't shown.", "At a charge of +2, its nearest Zn (at first 1.97 Å away) moves about 0.5 Å outwards, and its 3 nearest Ga (at first 1.99 Å away) move about 0.2 Å outwards. At a charge of 0, its nearest Zn (at first 1.97 Å away) moves about 0.3 Å inwards, and its 3 nearest Ga (at first 1.99 Å away) move about 0.05 Å inwards.", "At a charge of 0 the defect can capture a hole from the valence-band top, which frees 3.01 eV. The atoms then move, by 3.8 amu^½ Å in mass-weighted distance, and give 1.16 eV to phonons, so the emission peaks at 1.84 eV. Of that relaxation, 0.32 eV is the correction for the cell's size, mostly for the ions' polarisation beyond it. The motion and its forces are only those within the cell. By the forces that set off that motion, the phonons' mean energy is 43 meV, and so the Huang–Rhys factor is 27. That makes the band 0.53 eV wide at half its height in the cold, and 0.64 eV at 300 K. The two states' parabolas cross 0.73 eV up, which is the classical barrier to capture without light. Any error in HSE06's gap passes into these energies. This capture is at the level (+1/0), 3.01 eV above the valence-band top and 1.39 eV below the conduction-band bottom. That isn't among the levels above, since the state at a charge of +1 misses being stable by 0.01 eV where it comes nearest. In that state, with one unpaired electron and 54% of the atoms' spin on one Zn, three O and three Ga, its nearest Zn (at first 1.97 Å away) moves about 0.05 Å outwards, and its 3 nearest Ga (at first 1.99 Å away) move about 0.1 Å outwards. Stiff modes rule the phonons' mean energy, so the Huang–Rhys factor is a lower bound. The hole is taken from its band's edge, though by this method it first traps itself in this crystal, by perhaps 0.20 eV, which would lower the zero-phonon line by as much. In our tests in GaN, this method's emission peaks were 0.15 to 0.9 eV too low.", "No run was made at a negative charge, since the search stops where PBEsol shows no level of the defect's own for more electrons, so such a state isn't ruled out.", "O₂ is taken as no richer than at 1000 K and 1 bar, and all else is at 0 K. With the Fermi level less than 2.09 eV above the valence-band top its energy is below zero, so it would form until it had pushed the Fermi level back.", "HSE06 often makes so wide a gap too narrow, by a few tenths of an eV or, in the widest, by over 2 eV, so levels may lie further from one edge or both than is given, and one just inside the true gap may be missed. The edges' error also passes into the formation energies of charged states, and of those with a shallow or localised carrier.", "The remaining notes are on the crystal's structure and ground state.", "Learned potentials relaxed some other structures of this formula and put them higher, and DFT didn't calculate them, so one may still be lower."]}, "run_times": {"this_property": ["Our DFT code, r²SCAN single point (14 atoms, 4×4×4 k-mesh): 5 s on 4 vCPUs (Intel Xeon Platinum 8259CL).", "Our DFT code, HSE06 single point with band energies (14 atoms, 4×4×4 k-mesh, bands at 1 k-point): 22 s on 16 vCPUs (AMD EPYC).", "Our DFT code, r²SCAN single point with band energies (14 atoms, 5×5×5 k-mesh, bands at 4 k-points): 6 s on 4 vCPUs (AMD EPYC).", "Our DFT code, r²SCAN DFPT Γ-point phonons, permittivity and Born charges with their ground state (14 atoms, 4×4×4 k-mesh, 4×4×4 k-mesh for the density and further k-points of its own for the field's response): 13 s on 16 vCPUs (AMD EPYC).", "pydefect, finite-size charge corrections, 8 runs: 2 s each on 4 vCPUs, summing to 16 s.", "Its runs, timed or not, include those on the perfect crystal, and any on an element, but not those behind its hull of competing phases."]}}